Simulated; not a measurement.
{"formula": "LaAuOSe", "space_group": "Cmme", "property": "relaxed structure and formation energy", "method": {"name": "r²SCAN", "program": "dft", "known_error": "On compounds other than oxides and halides in our tests, it missed measured formation enthalpies by 0.06 eV per atom and volumes by 1.6% on average. Its competing phases and elements may have used one too. Put on one zero, their energies agreed within 0.13 meV per atom in nine of ten, but about one magnetic run in fifty ended in another state."}, "notes": ["A learned potential took the relaxation's first steps, and DFT finished it. No distortion of lower symmetry was looked for, except any that an order of spins or orbitals brings, so the crystal may be unstable against one.", "The values with spin–orbit coupling rest on a further run, with no atom moved. All the others leave it out.", "The hull is built from a list of measured and predicted phases of these elements, in the same method. Most of those were relaxed by a learned potential and then loosely by DFT, which in a few left the potential's cell as it was.", "In our tests the cohesive energies of 22 transition metals missed by 0.4 eV per atom on average, and a compound carries its elements' errors in proportion.", "The formation energy is relative to double hcp La, fcc Au, O₂ molecules and trigonal Se.", "Our list of phases has no other structure of this formula, so none was compared.", "In our tests on compounds of Rh, Ir, Pd, Pt or Au with oxygen or a halogen, the gap in r²SCAN was typically 30 to 50% narrower than HSE06's, which may itself be too wide."], "structure": {"cell": {"a": 5.89, "b": 5.915, "c": 9.538}, "sites": [["La", "4g", 0, 0.25, 0.3747], ["Au", "4e", 0.25, 0.25, 0], ["O", "4b", 0.25, 0, 0.5], ["Se", "4g", 0, 0.25, 0.7895]], "relaxed_in": "r²SCAN", "before_relaxation": {"source": "a calculated one from the Open Quantum Materials Database", "space_group": "Cmme", "cell": {"a": 5.877, "b": 5.903, "c": 9.619}, "sites": [["La", "4g", 0, 0.25, 0.3752], ["Au", "4e", 0.25, 0.25, 0], ["O", "4b", 0.25, 0, 0.5], ["Se", "4g", 0, 0.25, 0.7876]]}}, "values": {"formation_energy_eV_per_atom": -2.171, "energy_above_hull_meV_per_atom": 0, "cohesive_energy_eV_per_atom": 5.35, "band_gap_eV": 1.14, "gap_is_direct": false, "least_direct_gap_eV": 1.48, "density_g_per_cm3": 8.61, "volume_Å3_per_atom": 20.77, "magnetic_order": "none", "formation_energy_with_spin_orbit_eV_per_atom": -2.162, "band_gap_with_spin_orbit_eV": 1.05, "least_direct_gap_with_spin_orbit_eV": 1.31, "dimensions_of_bonding": 3, "is_polar": false, "nearest_neighbours_Å": {"La–O": 2.4, "Au–Se": 2.49}, "neighbours": {"La": "4 O at 2.40 Å and 4 Se (2 at 3.34 and 2 at 3.35 Å) [1 more Se at 3.96 Å]", "Au": "2 Se at 2.49 Å (180° apart) and 4 Au (2 at 2.94 and 2 at 2.96 Å)", "O": "4 La at 2.40 Å", "Se": "2 Au at 2.49 Å (73° apart) and 4 La (2 at 3.34 and 2 at 3.35 Å)"}, "shortest_distances_of_other_pairs_Å": {"La–La": 3.79, "La–Au": 3.87}, "lowest_mixture_of_other_formulas": [{"formula": "La4O4Se3", "space_group": "Amm2", "share_of_atoms": 0.688, "formation_energy_eV_per_atom": -3.128, "structure_is_from": "the Materials Project"}, {"formula": "Au", "share_of_atoms": 0.188}, {"formula": "AuSe", "space_group": "C2/m", "share_of_atoms": 0.125, "formation_energy_eV_per_atom": -0.132, "structure_is_from": "the Materials Project"}], "energy_above_that_mixture_meV_per_atom": -3}, "notes_on_the_results": {"notes": ["Through its 4 O and 4 Se, La shares faces with 4 La, edges with 4 La, and corners with 4 La. That count leaves out Au.", "The relaxed crystal is itself among the listed phases, one from OQMD.", "No moments survive from a start with parallel spins.", "The band gap is indirect, from the zone-boundary point k = (0, 0, 0.5) to a point near k = (0.8, 0, 0). The least direct gap lies at a point near k = (0.82, 0, 0). Here k is in the reciprocal axes of the conventional cell."]}, "run_times": {"relaxation_and_ground_state": ["The learned potential PET-MAD, first guess at the structure, which DFT may not use (8 atoms): 12 s on 4 vCPUs (AMD EPYC).", "r²SCAN single point, 3 runs (8 atoms): from 6 s (32 k-points) to 15 s (256 k-points) on 4 vCPUs (AMD EPYC), summing to 32 s.", "r²SCAN relaxation (8 atoms, 64 k-points, 5 steps): 13 s on 4 vCPUs (AMD EPYC).", "r²SCAN single point with band energies, 2 runs (8 atoms, 64 k-points): 9 s (bands at 20 k-points) and 10 s (bands at 79 k-points) on 4 vCPUs (AMD EPYC).", "r²SCAN+SOC single point with band energies (8 atoms, 32 k-points, bands at 12 k-points): 18 s on 4 vCPUs (AMD EPYC).", "Together these used 6.3 vCPU-minutes."]}}